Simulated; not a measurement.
{"formula": "Y3Ag4AsS8", "space_group": "R-3m", "property": "effective masses", "method": {"name": "r²SCAN without spin–orbit coupling or phonons, as the bare bands' conductivity masses, averaged over each edge's carriers at 300 K", "program": "The DFT code and BoltzTraP2 26.3.1", "known_error": "In our tests against HSE06 with spin–orbit coupling, r²SCAN's mean masses were 8% off for the electrons of 12 semiconductors and 13% off for the holes of nine, which were mostly too light."}, "notes": ["A carrier's mass is the harmonic mean over directions.", "The distance to the next band is the least at one k-point, among the states within 0.1 eV of the edge.", "The calculated cell is nearly 4 copies of a smaller one. That folds the bands, so the next band can be the same one, brought from another wavevector.", "The remaining notes are on the crystal's structure and ground state.", "r²SCAN puts Cu's and Ag's filled d levels too high, so such a compound's gap is typically 0.6 to 1.1 eV too narrow, and can close."], "structure": {"cell": {"a": 7.889, "c": 18.601}, "sites": [["Ag", "3a", 0, 0, 0], ["Ag", "9e", 0.5, 0, 0], ["Y", "9d", 0.5, 0, 0.5], ["As", "3b", 0, 0, 0.5], ["S", "6c", 0, 0, 0.2464], ["S", "18h", 0.1607, 0.8393, 0.5789]], "relaxed_in": "r²SCAN", "starting_structure": "a calculated one from the Alexandria database"}, "values": {"electron_mass_mₑ": 0.27, "electron_masses_by_direction_mₑ": {"in the ab plane": 0.24, "along c": 0.37}, "electron_density_of_states_mass_mₑ": 0.61, "effective_density_of_conduction_states_at_300_K_per_cm3": 1.2e+19, "distance_to_the_next_conduction_band_eV": 1.58, "hole_mass_mₑ": 0.55, "hole_masses_by_direction_mₑ": {"in the ab plane": 0.49, "along c": 0.75}, "hole_density_of_states_mass_mₑ": 2.4, "effective_density_of_valence_states_at_300_K_per_cm3": 9.5e+19, "distance_to_the_next_valence_band_eV": 0.1}, "ground_state": {"method": "r²SCAN", "program": "dft", "energy_above_hull_meV_per_atom": 72, "magnetic_order": "none"}, "run_times": {"this_property": ["r²SCAN single point with band energies (16 atoms, 4×4×4 k-mesh, bands at 28 k-points): 17 s on 4 vCPUs (AMD EPYC).", "r²SCAN single point with band energies, 5 runs (16 atoms, 4×4×4 k-mesh): from 15 s (bands at 255 k-points) to 28 s (bands at 320 k-points) on 16 vCPUs (AMD EPYC), summing to 1.7 min.", "BoltzTraP2, band interpolation and Boltzmann transport (16 atoms, 5 bands, 684 irreducible k-points): 27 s on 4 vCPUs (AMD EPYC).", "Together these used 30 vCPU-minutes."]}}